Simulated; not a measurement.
{"formula": "NdN", "space_group": "Fm-3m", "property": "relaxed structure and ground state", "method": {"name": "r²SCAN", "program": "VASP 6.6.1", "in_general": "The crystal is relaxed with density functional theory in VASP, a plane-wave PAW code, using r²SCAN, a meta-GGA functional, with spin. DFT starts from a learned potential's guess (PET-MAD or PET-OMat) where that lies near the starting structure, and from the starting structure too where the guess goes far. A few collinear magnetic orders are tried wherever a moment survives, and the relaxation keeps the starting symmetry unless such an order lowers it. All this is at 0 K, for perfectly ordered crystals, without zero-point energy, spin–orbit coupling, a Hubbard U or long-range dispersion forces. VASP gives the energies, forces and stresses, and our own optimiser moves the atoms and the cell, with the stress corrected for the finite cutoff.", "caveats": ["Holding 4f in the core leaves false steps in formation energy. Beyond La's own error against measurement, our sesquioxides in plain r²SCAN are bound too weakly by 0.4 eV for each Pr, 0.2 for Nd and 0.1 for Sm, Gd or Lu, and too strongly by 0.1 for Tb to Er and 0.25 for Tm.", "The steps are smaller in halides and alloys. The energy above competing phases mostly cancels these steps. A frozen 4f shell overstates the lanthanides' contraction. In our r²SCAN tests against measured cells, insulators' volumes were typically 2% too large with Pr or Nd and 1 to 2% too small with Dy to Tm, against 0.5% too large with Y, La or Lu.", "Our PAW files hold the 4f electrons of Nd in the core, as those of a trivalent ion, so its 4f moments and levels are left out unless a method treats that shell by name."]}, "notes": ["Nd is calculated as trivalent, with its 4f electrons held in the core, so their moment and levels are left out.", "Holding 4f in the core leaves false steps in formation energy. Beyond La's own error against measurement, our sesquioxides in plain r²SCAN are bound too weakly by 0.4 eV for each Pr, 0.2 for Nd and 0.1 for Sm, Gd or Lu, and too strongly by 0.1 for Tb to Er and 0.25 for Tm. The steps are smaller in halides and alloys. The energy above competing phases mostly cancels these steps. A frozen 4f shell overstates the lanthanides' contraction. In our r²SCAN tests against measured cells, insulators' volumes were typically 2% too large with Pr or Nd and 1 to 2% too small with Dy to Tm, against 0.5% too large with Y, La or Lu."], "structure": {"cell": {"a": 5.161}, "sites": [["Nd", "4a", 0, 0, 0], ["N", "4b", 0.5, 0.5, 0.5]], "relaxed_in": "r²SCAN", "starting_structure": "a measured one from the Crystallography Open Database", "before_relaxation": {"space_group": "Fm-3m", "cell": {"a": 5.132}, "sites": [["Nd", "4a", 0, 0, 0], ["N", "4b", 0.5, 0.5, 0.5]]}}, "values": {"volume_Å3_per_atom": 17.18, "density_g_per_cm3": 7.65, "formation_energy_eV_per_atom": -1.596, "band_gap_eV": 0.16, "least_direct_gap_eV": 0.22, "magnetic_order_without_4f_moments": "none"}, "measured": ["Measured at an unlisted temperature: a = 5.132 Å (Monatshefte für Chemie 111, 945, 1980; COD 1537963). The relaxed volume is 1.7% larger."], "notes_on_the_results": {"notes": ["Relaxed NdN: space group Fm-3m, 2 atoms in the primitive cell, 17.18 Å³ per atom, 7.65 g/cm³", "Neighbours: Nd has 6 N at 2.58 Å and 12 Nd at 3.65 Å [NdN₆ octahedron]. N has 6 Nd at 2.58 Å.", "Formation energy: −1.596 eV per atom, from double hcp Nd (space group P6_3/mmc) and N₂ molecules.", "Magnetism: no moments survive from a start with parallel spins. Nd's 4f moment is left out, since its 4f electrons are held in the core.", "Band gap (r²SCAN): 0.16 eV, indirect, from Γ to X. The least direct gap is 0.22 eV, at X."]}, "run_times": {"this_calculation": ["VASP, r²SCAN single point, 3 runs (2 atoms): from 11 s (5×5×5 k-mesh, spin-polarised, light settings) to 24 s (12×12×12 k-mesh) on 4 vCPUs, summing to 55 s.", "The learned potential PET-OMat, finite-difference Hessian to precondition DFT's relaxation (2 atoms): 11 s on 4 vCPUs (AMD EPYC).", "VASP, r²SCAN relaxation (2 atoms, 7×7×7 k-mesh, 2 steps): 35 s on 4 vCPUs (AMD EPYC).", "VASP, r²SCAN single point with band energies (2 atoms, 8×8×8 k-mesh, bands at 148 k-points): 45 s on 4 vCPUs (AMD EPYC).", "Together these used 9.7 vCPU-minutes."]}}